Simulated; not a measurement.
{"formula": "Cu4SiP8", "space_group": "I4_1/a", "property": "point defect", "of": {"defect": "P vacancy", "site": ["P", "16f", 0.1536, 0.4776, 0.1041]}, "method": {"name": "HSE06 supercell at one k-point, with the atoms held where r²SCAN left them after a search in PBEsol, and corrected for its size", "program": "VASP 6.6.1, with our DFT code for the band gap and the permittivities, our DFT code for the step to the valence-band top, and pydefect 0.10.1 for the correction", "known_error": "This sort of defect wasn't checked systematically, but donors' levels deeper than 0.1 eV were 0.3 eV from measured ones on average, and anion vacancies' 0.5 eV. Any check of this hybrid's levels against measurement, here or in the notes, used r²SCAN's step from the supercell's highest filled level to the valence-band top. None was repeated with the hybrid's own step, which is used here. That step is calculated in our DFT code, and is taken to be the same in VASP."}, "notes": ["The remaining notes are on the crystal's structure and ground state.", "The gap in r²SCAN is typically 20 to 30% too narrow, by our tests."], "caution": "Some of these results are doubtful; see the notes after them.", "values": {"host_band_gap_eV": 1.92, "stable_charges": [0, -1, -2, -3], "transition_levels": [{"charges": "0/-1", "above_valence_band_eV": null, "below_conduction_band_eV": null}, {"charges": "-1/-2", "above_valence_band_eV": 1.35, "below_conduction_band_eV": 0.57}, {"charges": "-2/-3", "above_valence_band_eV": 1.6, "below_conduction_band_eV": 0.32}]}, "structure": {"origin_choice": 2, "cell": {"a": 12.182, "c": 5.7}, "sites": [["Cu", "16f", 0.0121, 0.0481, 0.6893], ["Si", "4a", 0, 0.25, 0.125], ["P", "16f", 0.0886, 0.1356, 0.3715], ["P", "16f", 0.1536, 0.4776, 0.1041]], "relaxed_in": "r²SCAN", "starting_structure": "a calculated one from the Materials Project"}, "ground_state": {"method": "r²SCAN", "program": "our DFT code", "energy_above_hull_meV_per_atom": 8, "magnetic_order": "none"}, "notes_on_the_results": {"notes": ["Charges from +3 to −3 were calculated, in a supercell of 78 atoms whose images lie 12.1 Å apart. There, at one mean-value k-point, away from Γ, VASP relaxed 23 defect structures with PBEsol, and then, with r²SCAN, the best at each charge that the defect held. A relaxation stops, often at its first step in the second functional, once it is predicted to gain under 4 meV more in the first or 8 meV in the second, and that gain is counted. One that runs out of steps may have up to 50 meV left. The size correction (after Kumagai and Oba) uses a static permittivity of 15.1 to 15.5 by axis. Of two sites it is on the one that is lowest at a charge of +1, by 0.26 eV in PBEsol. Its other charges were started only there, and on another site its levels may differ.", "VASP then ran HSE06 on five of the defect's structures and on the perfect cell, with the atoms held. Those are the states that were stable in r²SCAN or might become so, and the hybrid hasn't tested any other charge. The valence-band top is the perfect cell's highest level, moved by HSE06's own step from its k-point to the true top, and the gap of 1.9 eV is HSE06's by our DFT code. The step from the perfect cell's highest filled level to the valence-band top is 0.23 eV, by two HSE06 runs in our DFT code on r²SCAN's structures: the perfect supercell at its one k-point, and the crystal's own cell on a k-mesh. Having only one k-point shifts that level, usually downwards through the exact exchange, and counting the step from it cancels that error.", "A carrier that is widely spread in r²SCAN isn't shown to be localised in the hybrid. In so small a cell its exchange with itself and the size correction then make its level too deep, so that isn't settled. In our tests such acceptors came out 0.15 to 0.35 eV deeper than measured.", "As the Fermi level rises through the gap, the defect's charge goes from 0 to −1, then −2, then −3. (0/−1) isn't settled, and came out 0.50 eV above the valence-band top and 1.42 eV below the conduction-band bottom. (−1/−2) lies 1.35 eV above the valence-band top and 0.57 eV below the conduction-band bottom. (−2/−3) lies 1.60 eV above the valence-band top and 0.32 eV below the conduction-band bottom. No positive state was found to be stable in the gap (though the crossing (+1/0) lies only 0.04 eV inside the valence band).", "Counting from the valence-band top, the study from r²SCAN's energies, in the same gap, has (0/−1) at 0.30 eV; (−1/−2) at 1.35 eV; (−2/−3) at 1.70 eV.", "At a charge of 0, with one unpaired electron and 37% of the atoms' spin on one P, its 3 nearest P (at first 2.18 to 2.22 Å away) move by up to 0.5 Å inwards, and its nearest Cu (at first 2.26 Å away) moves about 0.55 Å outwards, and two P have formed a bond of 2.50 Å. At a charge of −1, its 3 nearest P (at first 2.18 to 2.22 Å away) move by 0.2 to 0.5 Å inwards, and its nearest Cu (at first 2.26 Å away) moves about 0.55 Å outwards, and two P have formed a bond of 2.49 Å. At a charge of −2, with one unpaired electron and 56% of the atoms' spin on two P, its 3 nearest P (at first 2.18 to 2.22 Å away) move about 0.2 Å inwards, and its nearest Cu (at first 2.26 Å away) moves about 0.5 Å outwards. At a charge of −3, its 3 nearest P (at first 2.18 to 2.22 Å away) move about 0.2 Å inwards, and its nearest Cu (at first 2.26 Å away) moves about 0.5 Å outwards."]}, "run_times": {"this_property": ["Our DFT code, r²SCAN single point (26 atoms, 24 k-points): 16 s on 4 vCPUs (AMD EPYC).", "Our DFT code, HSE06 single point with band energies (26 atoms, 45 k-points, bands at 4 k-points): 5.0 min on 16 vCPUs (AMD EPYC).", "Our DFT code, r²SCAN single point with band energies (26 atoms, 45 k-points, bands at 4 k-points): 15 s on 4 vCPUs (AMD EPYC).", "Our DFT code, r²SCAN DFPT Γ-point phonons, permittivity and Born charges with their ground state (26 atoms, 45 k-points, further k-points of its own for the field's response): 1.7 min on 16 vCPUs (AMD EPYC).", "pydefect, finite-size charge corrections, 28 runs: 2 s each on 4 vCPUs, summing to 56 s.", "Our DFT code, HSE06 single point of the perfect supercell for the step to the valence-band top (78 atoms, 1 k-point): 15 s on 16 vCPUs (Intel Xeon).", "Our DFT code, HSE06 single point with band edges for the step to the valence-band top (26 atoms, 45 k-points): 42 s on 16 vCPUs (Intel Xeon).", "Its runs, timed or not, include those on the perfect crystal, and the semilocal search for the defect's structures."]}}